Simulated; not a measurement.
{"formula": "Eu3Mn2CmO8", "space_group": "Amm2", "property": "band gap", "method": {"name": "HSE06, without phonons or spin–orbit coupling", "program": "dft", "known_error": "In our tests HSE06 left no gap in two magnets that are measured to have one of about 1 eV or more."}, "notes": ["The calculation keeps the crystal's symmetry, so it could miss a gap that needs orbitals or charges to order, or atoms to pair.", "The remaining notes are on the crystal's structure and ground state.", "Nearly all the compounds of Cm from which the hull is built are copies of like elements' compounds, so a missing competing phase is likelier than usual.", "r²SCAN can make the volume of a compound of divalent Eu 5% too small. It also binds trivalent Eu too weakly, by about 0.6 eV for each Eu atom beyond its usual error, in our test against measurement.", "r²SCAN+U can choose the wrong magnetic order, or give one to a crystal that really has none."], "caution": "Some of these results are doubtful; see the notes after them.", "structure": {"cell": {"a": 5.347, "b": 5.347, "c": 12.707}, "sites": [["Eu", "2a", 0, 0, 0], ["Eu", "2a", 0, 0, 0.2878], ["Eu", "2b", 0.5, 0, 0.4994], ["Mn", "2a", 0, 0, 0.6424], ["Mn", "2b", 0.5, 0, 0.143], ["Cm", "2b", 0.5, 0, 0.7847], ["O", "2a", 0, 0, 0.4703], ["O", "2a", 0, 0, 0.8177], ["O", "2b", 0.5, 0, 0.3175], ["O", "2b", 0.5, 0, 0.9633], ["O", "8f", 0.2522, 0.2482, 0.6458]], "relaxed_in": "r²SCAN+U (U = 1.7 eV on Mn)", "starting_structure": "a guess, made by putting other elements into another crystal's structure, with its cell estimated from like compounds, by learned potentials and a fit to DFT's volumes"}, "values": {"band_gap_eV": 0.0, "sizes_of_the_largest_moments_within_atomic_spheres_μB": {"Eu": 6.41, "Cm": 6.35, "Mn": 3.36, "O": 0.13}}, "ground_state": {"method": "r²SCAN+U", "program": "dft", "energy_above_hull_meV_per_atom": 17, "band_gap_eV": 0.0, "band_gap_with_spin_orbit_eV": 0.0, "magnetic_order": "ferrimagnetic", "kind_of_order_is_decided_in_this_method": false}, "notes_on_the_results": {"notes": ["It isn't counted as a half-metal in HSE06: the majority spin has a gap of 1.66 eV, but the Fermi level lies at or beyond its upper edge.", "HSE06's state is the lower of two that were found with the d or f orbitals filled differently, by 5 meV per atom.", "The remaining notes are on the crystal's structure and ground state.", "Two compounds that might be among its lowest competing phases, EuMn₂CmO₆ (structure by analogy, space group Pmc2_1, with 20 atoms in its primitive cell) and Eu₅Cm₁₁O₂₄ (structure by analogy, space group P1, with 40 atoms in its primitive cell), went uncalculated, so the energy above the hull may be too low.", "Its Eu has a moment of about 6 μB, which marks it as trivalent, or nearly so. The real trivalent ion has no moment in its ground state, since its orbital moment, which is left out here, cancels its spin. r²SCAN+U also puts its one empty majority-spin 4f level at or just above the Fermi level, which closes any real gap or makes it far too narrow.", "The magnetic order is undecided, since the lowest states are too close to rank with confidence.", "The magnetic order is in doubt, since the runs that ranked the orders may have filled the orbitals differently.", "r²SCAN puts europium's filled 4f states too high, which often closes a gap, and then makes its magnetic order unreliable. In that functional the crystal's electrons nearly fill whole bands, so the real one may well be a semiconductor.", "Spin–orbit coupling takes the ground state's density of states at the Fermi level from 0.89 to 1.30 per eV per atom. So large a change may come from a sharp peak, and is then unreliable."]}, "run_times": {"this_property": ["HSE06 single point with band energies, 4 runs (14 atoms, 90 k-points, bands at 9 k-points, spin-polarised): 23 to 33 min each on 16 vCPUs (Intel Xeon), summing to 1.9 h.", "PBEsol+U single point, with its SCF unconverged (14 atoms, 3×3×3 k-mesh, spin-polarised): 2.0 min on 4 vCPUs (Intel Xeon).", "PBEsol+U single point, 3 runs (14 atoms, 3×3×3 k-mesh, spin-polarised): 59 s to 2.2 min each on 4 vCPUs (Intel Xeon), summing to 4.7 min.", "PBEsol+U search for the lowest filling of the orbitals (14 atoms, 3×3×3 k-mesh, spin-polarised, light settings): 16 min on 4 vCPUs (Intel Xeon).", "Together these used 32 vCPU-hours."]}}